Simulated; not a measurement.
{"formula": "K3YPu2Se6", "space_group": "C2/m", "property": "relaxed structure and formation energy", "method": {"name": "r²SCAN+rVV10", "program": "dft", "known_error": "On compounds of Pa to Cm in our tests, with or without rVV10, it missed over 50 measured formation enthalpies by 0.07 to 0.08 eV per atom and 147 volumes by 2.2% on average."}, "notes": ["A learned potential took the relaxation's first steps, and DFT finished it. No distortion of lower symmetry was looked for, except any that an order of spins or orbitals brings, so the crystal may be unstable against one.", "The values with spin–orbit coupling rest on a further run, with no atom moved and the spins started along c. All the others leave it out. With Pa to Cm we haven't tested the coupling's effect on the formation energy against measurement, and it can differ much between functionals and between programs.", "The hull is built from a list of measured and predicted phases of these elements, in the same method. Most of those were relaxed by a learned potential and then loosely by DFT, which in a few left the potential's cell as it was.", "In our tests the cohesive energies of 22 transition metals missed by 0.4 eV per atom on average, and a compound carries its elements' errors in proportion.", "In our tests the cohesive energies of Th to Cm missed by up to 1 eV per atom.", "The density takes Pu's mass number as 244.", "A label such as K1 counts that element's sites, in the structure's order.", "The formation energy is relative to bcc K, hcp Y (ferromagnetic in r²SCAN+rVV10, unlike the real metal; the moments lower that metal by about 40 meV per Y atom), distorted δ-Pu (not its usual form, antiferromagnetic in r²SCAN+rVV10, unlike the real metal) and trigonal Se.", "Our list of phases has no other structure of this formula, so none was compared.", "A partly filled 5f shell has several states in r²SCAN, and a calculation can end in one that is up to 0.1 eV per atom above the lowest, with another gap and another ranking of the magnetic orders.", "The moments on plutonium are the spins alone, without the orbital moment, which opposes the spin and is usually as large or larger. The real moments on plutonium, and their order, may be quite different, or they may vanish. With five 5f electrons plutonium's real moment is about 1 μB at most, and with six it is zero, so a larger spin here doesn't mean a larger real moment.", "Plutonium has no stable isotope, so this crystal is radioactive.", "Its gap is called direct or indirect in the zone of the magnetic cell, which is 4 times as large as the crystal's primitive cell and folds its bands. r²SCAN puts the filled 5f levels of plutonium too high and the empty ones too low, so the real gap may be much wider than r²SCAN's.", "With spin–orbit coupling a gap in r²SCAN+rVV10 is usually too narrow, so it needn't be nearer the real one than the gap without.", "r²SCAN+rVV10 can choose the wrong magnetic order, or give one to a crystal that really has none."], "caution": "Some of these results are doubtful; see the notes after them.", "structure": {"cell": {"a": 7.375, "b": 12.78, "c": 7.912, "beta": 108.07}, "sites": [["K", "2a", 0, 0, 0], ["K", "4g", 0, 0.3323, 0], ["Y", "2d", 0, 0.5, 0.5], ["Pu", "4h", 0, 0.1666, 0.5], ["Se", "4i", 0.2417, 0, 0.7095], ["Se", "8j", 0.2339, 0.336, 0.7094]], "relaxed_in": "r²SCAN+rVV10", "before_relaxation": {"source": "a calculated one from the Alexandria database", "space_group": "C2/m", "cell": {"a": 7.38, "b": 12.784, "c": 8.041, "beta": 107.81}, "sites": [["K", "2a", 0, 0, 0], ["K", "4g", 0, 0.3332, 0], ["Y", "2d", 0, 0.5, 0.5], ["Pu", "4h", 0, 0.1667, 0.5], ["Se", "4i", 0.2369, 0, 0.7054], ["Se", "8j", 0.2342, 0.3343, 0.7054]]}}, "values": {"formation_energy_eV_per_atom": -1.911, "energy_above_hull_meV_per_atom": 1, "cohesive_energy_eV_per_atom": 4.47, "band_gap_eV": 0.89, "gap_is_direct": true, "least_direct_gap_eV": 0.89, "density_g_per_cm3": 5.47, "volume_Å3_per_atom": 29.54, "magnetic_order": "antiferromagnetic", "kind_of_order_is_decided_in_this_method": true, "net_moment_μB_per_formula_unit": 0.0, "formation_energy_with_spin_orbit_eV_per_atom": -1.896, "band_gap_with_spin_orbit_eV": 0.74, "dimensions_of_bonding": 3, "is_polar": false, "nearest_neighbours_Å": {"Y–Se": 2.89, "Pu–Se": 2.94, "K–Se": 3.27}, "neighbours": {"K1": "6 Se (4 at 3.28 and 2 at 3.32 Å) [KSe₆ octahedron, angles 80 to 100°]", "K2": "6 Se (2 at 3.27, 2 at 3.28 and 2 at 3.31 Å) [KSe₆ octahedron, angles 79 to 100°]", "Y": "6 Se at 2.89 Å [YSe₆ octahedron, angles 87 to 93°]", "Pu": "6 Se at 2.94 Å [PuSe₆ octahedron, angles 85 to 94°]", "Se1": "1 Y at 2.89 Å, 2 Pu at 2.94 Å and 3 K (2 at 3.28 and 1 at 3.32 Å)", "Se2": "1 Y at 2.89 Å, 2 Pu at 2.94 Å and 3 K (1 at 3.27, 1 at 3.28 and 1 at 3.31 Å)"}, "lowest_mixture_of_other_formulas": [{"formula": "KPuSe2", "space_group": "R-3m", "share_of_atoms": 0.667, "formation_energy_eV_per_atom": -1.837, "structure_is_from": "Alexandria"}, {"formula": "KYSe2", "space_group": "R-3m", "share_of_atoms": 0.333, "formation_energy_eV_per_atom": -2.06, "structure_is_by_analogy": true}], "energy_above_that_mixture_meV_per_atom": 1}, "notes_on_the_results": {"notes": ["Through its 6 Se, Y shares edges with 6 Pu. Through its 6 Se, Pu shares edges with 3 Y and 3 Pu. That count leaves out K.", "In its magnetic order, a distortion shifts atoms by up to 0.01 Å, which is averaged out in the structure that is given.", "Its band edges weren't searched for again with spin–orbit coupling, so its gap with that may be too wide."]}, "run_times": {"relaxation_and_ground_state": ["The learned potential PET-OMat, first guess at the structure, which DFT may not use (12 atoms): 13 s on 4 vCPUs (AMD EPYC).", "r²SCAN+rVV10 single point, 4 runs (12 atoms, spin-polarised): from 87 s (40 k-points, light settings) to 2.5 min (36 k-points, light settings) on 4 vCPUs (Intel Xeon), summing to 7.9 min.", "r²SCAN+rVV10 single point, 15 runs (spin-polarised): from 34 s (24 atoms, 18 k-points, light settings) to 24 min (48 atoms, 48 k-points) on 16 vCPUs, summing to 48 min.", "r²SCAN+rVV10 single point (24 atoms, 96 k-points, spin-polarised): 27 min on 32 vCPUs (Intel Xeon).", "r²SCAN+rVV10 relaxation, 2 runs (spin-polarised): 5.2 min (12 atoms, 63 k-points, 6 steps) and 17 min (48 atoms, 16 k-points, 4 steps) on 16 vCPUs (Intel Xeon).", "r²SCAN+rVV10 relaxation (24 atoms, 32 k-points, spin-polarised, 5 steps): 29 min on 32 vCPUs (Intel Xeon).", "r²SCAN+rVV10 relaxation, with its SCF unconverged (24 atoms, 32 k-points, spin-polarised): 9.7 min on 16 vCPUs (Intel Xeon).", "r²SCAN+rVV10 single point, with its SCF unconverged (24 atoms, 96 k-points, spin-polarised): 28 min on 16 vCPUs (Intel Xeon).", "r²SCAN+rVV10 single point with band energies, 3 runs (48 atoms, spin-polarised): from 8.2 min (12 k-points, bands at 12 k-points) to 36 min (48 k-points, bands at 69 k-points) on 16 vCPUs (Intel Xeon), summing to 61 min.", "r²SCAN+rVV10+SOC single point with band energies (48 atoms, 12 k-points, bands at 12 k-points): 4.7 h on 16 vCPUs (Intel Xeon).", "Together these used 151 vCPU-hours."]}}